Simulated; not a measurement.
{"series": "the step X–H → bare X + H in a nearby bond (X is the site's own atom), at the dangling bonds in a stack of Si₂N₂O on Si(001)", "what_changes": "the site", "about": "These values are gathered from the members' own records, and the series may have further members that aren't given here. A pair of members is compared in the methods that have both. The methods disagree on it if two put it in opposite orders, each by more than any stated margin, and it's otherwise too close to tell if one is within that margin. Signs are counted likewise. A percentage is null where the mean size is within the margin. Agreement between methods doesn't show that they're right.", "quantities": [{"quantity": "the barrier from the start, in eV", "methods_and_checks": ["Plane-wave PAW DFT, with waves that fade out about a cutoff of 510 eV and end at 561, the one k-point (¼, ¼, ¼) and 0.01 eV of Gaussian smearing. A learned potential proposed each route, and r²SCAN and HSE06 each relaxed its ends and its elastic band, unless a member's note says otherwise. The other hybrids are single points on HSE06's path, and the other functionals on r²SCAN's. Each member has its own lowest route, so the partner atoms can differ, as well as what the series changes. A route has a start and an end. Each is this route's own local minimum, with the reactants or the products side by side, and their lowest form can lie well under it. Against 10 measured activation energies of H₂'s reaction with dangling bonds and of the H's loss, with zero-point terms, HSE06 was 0.35 eV off on average (16% of their size). That missed our marks, but beat predicting no change between like cases. The others' mean misses were: HISS 0.36 eV (17%), r²SCAN 0.39 eV (18%). At the Si and Ge of a channel, its barriers counted from H₂ in the gas were on average 0.33 eV too low (21%), and its energies to free an H atom 0.48 eV too high (18%). Some of the measured barriers count from H₂ dissolved in the oxide, which could move that first error by 0.1 eV (6%) either way. Those are all in Si, SiGe, SiC or SiO₂, and no other material's, passivant's or step's energy was checked."], "members": [{"member": "a dangling bond on N, backed by two Si, at H174, 0.9 Å into the amorphous Si₂N₂O from interface 1, Si(001) under Si₂N₂O", "note": "In HSE06 N173 doesn't end bare, but bonded to Si116 too. In HSE06 and r²SCAN H245 ends on Si118 alone, and not midway in a bond.", "HSE06": 2.61, "HISS": 2.85, "r²SCAN": 2.44, "RPBE": 2.3}, {"member": "a dangling bond on Si, backed by three Si (a centre of the Pb family), at H119, 0.8 Å into the Si from interface 1, Si(001) under Si₂N₂O", "note": "In r²SCAN the path passes a well of at least 0.68 eV, so it is more than one step, and only one of its tops was climbed.", "HSE06": 2.7, "HISS": 2.94, "r²SCAN": 2.62, "RPBE": 2.44}, {"member": "a dangling bond on Si, backed by three Si, at H120, 1.0 Å into the Si from interface 2, Si(001) under Si₂N₂O", "HSE06": 2.43, "HISS": 2.7, "r²SCAN": 2.35, "RPBE": 2.18}], "agreement": {"margin": 0.05, "all methods": {"on_each_member's_sign": {"agree": 3, "disagree": 0}, "on_each_pair's_order": {"agree": 3, "disagree": 0}}, "HISS against HSE06": {"on_each_member's_sign": {"agree": 3, "disagree": 0}, "on_each_pair's_order": {"agree": 3, "disagree": 0}, "mean_difference": 0.25, "mean_absolute_difference_as_percent_of_the_mean_size": 9.7, "mean_absolute_difference_in_changes_between_members_as_percent_of_their_mean_size": 11.1}, "r²SCAN against HSE06": {"on_each_member's_sign": {"agree": 3, "disagree": 0}, "on_each_pair's_order": {"agree": 3, "disagree": 0}, "mean_difference": -0.11, "mean_absolute_difference_as_percent_of_the_mean_size": 4.3, "mean_absolute_difference_in_changes_between_members_as_percent_of_their_mean_size": 33.3}, "RPBE against HSE06": {"on_each_member's_sign": {"agree": 3, "disagree": 0}, "on_each_pair's_order": {"agree": 3, "disagree": 0}, "mean_difference": -0.273, "mean_absolute_difference_as_percent_of_the_mean_size": 10.6, "mean_absolute_difference_in_changes_between_members_as_percent_of_their_mean_size": 22.2}}}, {"quantity": "the reverse barrier, in eV", "methods_and_checks": ["Plane-wave PAW DFT, with waves that fade out about a cutoff of 510 eV and end at 561, the one k-point (¼, ¼, ¼) and 0.01 eV of Gaussian smearing. A learned potential proposed each route, and r²SCAN and HSE06 each relaxed its ends and its elastic band, unless a member's note says otherwise. The other hybrids are single points on HSE06's path, and the other functionals on r²SCAN's. Each member has its own lowest route, so the partner atoms can differ, as well as what the series changes. A route has a start and an end. Each is this route's own local minimum, with the reactants or the products side by side, and their lowest form can lie well under it. Against 10 measured activation energies of H₂'s reaction with dangling bonds and of the H's loss, with zero-point terms, HSE06 was 0.35 eV off on average (16% of their size). That missed our marks, but beat predicting no change between like cases. The others' mean misses were: HISS 0.36 eV (17%), r²SCAN 0.39 eV (18%). At the Si and Ge of a channel, its barriers counted from H₂ in the gas were on average 0.33 eV too low (21%), and its energies to free an H atom 0.48 eV too high (18%). Some of the measured barriers count from H₂ dissolved in the oxide, which could move that first error by 0.1 eV (6%) either way. Those are all in Si, SiGe, SiC or SiO₂, and no other material's, passivant's or step's energy was checked."], "members": [{"member": "a dangling bond on N, backed by two Si, at H174, 0.9 Å into the amorphous Si₂N₂O from interface 1, Si(001) under Si₂N₂O", "note": "In HSE06 N173 doesn't end bare, but bonded to Si116 too. In HSE06 and r²SCAN H245 ends on Si118 alone, and not midway in a bond.", "HSE06": 2.06, "HISS": 2.29, "r²SCAN": 1.9, "RPBE": 1.75}, {"member": "a dangling bond on Si, backed by three Si (a centre of the Pb family), at H119, 0.8 Å into the Si from interface 1, Si(001) under Si₂N₂O", "note": "In r²SCAN the path passes a well of at least 0.68 eV, so it is more than one step, and only one of its tops was climbed.", "HSE06": 0.88, "HISS": 0.98, "r²SCAN": 0.87, "RPBE": 0.75}, {"member": "a dangling bond on Si, backed by three Si, at H120, 1.0 Å into the Si from interface 2, Si(001) under Si₂N₂O", "HSE06": 0.56, "HISS": 0.65, "r²SCAN": 0.53, "RPBE": 0.47}], "agreement": {"margin": 0.05, "all methods": {"on_each_member's_sign": {"agree": 3, "disagree": 0}, "on_each_pair's_order": {"agree": 3, "disagree": 0}}, "HISS against HSE06": {"on_each_member's_sign": {"agree": 3, "disagree": 0}, "on_each_pair's_order": {"agree": 3, "disagree": 0}, "mean_difference": 0.14, "mean_absolute_difference_as_percent_of_the_mean_size": 12.0, "mean_absolute_difference_in_changes_between_members_as_percent_of_their_mean_size": 9.3}, "r²SCAN against HSE06": {"on_each_member's_sign": {"agree": 3, "disagree": 0}, "on_each_pair's_order": {"agree": 3, "disagree": 0}, "mean_difference": -0.0667, "mean_absolute_difference_as_percent_of_the_mean_size": 5.7, "mean_absolute_difference_in_changes_between_members_as_percent_of_their_mean_size": 10.0}, "RPBE against HSE06": {"on_each_member's_sign": {"agree": 3, "disagree": 0}, "on_each_pair's_order": {"agree": 3, "disagree": 0}, "mean_difference": -0.177, "mean_absolute_difference_as_percent_of_the_mean_size": 15.1, "mean_absolute_difference_in_changes_between_members_as_percent_of_their_mean_size": 14.7}}}, {"quantity": "the reaction energy, in eV", "methods_and_checks": ["Plane-wave PAW DFT, with waves that fade out about a cutoff of 510 eV and end at 561, the one k-point (¼, ¼, ¼) and 0.01 eV of Gaussian smearing. A learned potential proposed each route, and r²SCAN and HSE06 each relaxed its ends and its elastic band, unless a member's note says otherwise. The other hybrids are single points on HSE06's path, and the other functionals on r²SCAN's. Each member has its own lowest route, so the partner atoms can differ, as well as what the series changes. A route has a start and an end. Each is this route's own local minimum, with the reactants or the products side by side, and their lowest form can lie well under it. Against 10 measured activation energies of H₂'s reaction with dangling bonds and of the H's loss, with zero-point terms, HSE06 was 0.35 eV off on average (16% of their size). That missed our marks, but beat predicting no change between like cases. The others' mean misses were: HISS 0.36 eV (17%), r²SCAN 0.39 eV (18%). At the Si and Ge of a channel, its barriers counted from H₂ in the gas were on average 0.33 eV too low (21%), and its energies to free an H atom 0.48 eV too high (18%). Some of the measured barriers count from H₂ dissolved in the oxide, which could move that first error by 0.1 eV (6%) either way. Those are all in Si, SiGe, SiC or SiO₂, and no other material's, passivant's or step's energy was checked."], "members": [{"member": "a dangling bond on N, backed by two Si, at H174, 0.9 Å into the amorphous Si₂N₂O from interface 1, Si(001) under Si₂N₂O", "note": "In HSE06 N173 doesn't end bare, but bonded to Si116 too. In HSE06 and r²SCAN H245 ends on Si118 alone, and not midway in a bond.", "HSE06": 0.55, "HISS": 0.56, "r²SCAN": 0.55, "RPBE": 0.55}, {"member": "a dangling bond on Si, backed by three Si (a centre of the Pb family), at H119, 0.8 Å into the Si from interface 1, Si(001) under Si₂N₂O", "note": "In r²SCAN the path passes a well of at least 0.68 eV, so it is more than one step, and only one of its tops was climbed.", "HSE06": 1.81, "HISS": 1.97, "r²SCAN": 1.75, "RPBE": 1.69}, {"member": "a dangling bond on Si, backed by three Si, at H120, 1.0 Å into the Si from interface 2, Si(001) under Si₂N₂O", "HSE06": 1.87, "HISS": 2.05, "r²SCAN": 1.82, "RPBE": 1.72}], "agreement": {"margin": 0.05, "all methods": {"on_each_member's_sign": {"agree": 3, "disagree": 0}, "on_each_pair's_order": {"agree": 2, "disagree": 0, "too_close_to_tell": 1}}, "HISS against HSE06": {"on_each_member's_sign": {"agree": 3, "disagree": 0}, "on_each_pair's_order": {"agree": 3, "disagree": 0}, "mean_difference": 0.117, "mean_absolute_difference_as_percent_of_the_mean_size": 8.3, "mean_absolute_difference_in_changes_between_members_as_percent_of_their_mean_size": 12.9}, "r²SCAN against HSE06": {"on_each_member's_sign": {"agree": 3, "disagree": 0}, "on_each_pair's_order": {"agree": 3, "disagree": 0}, "mean_difference": -0.0367, "mean_absolute_difference_as_percent_of_the_mean_size": 2.6, "mean_absolute_difference_in_changes_between_members_as_percent_of_their_mean_size": 4.5}, "RPBE against HSE06": {"on_each_member's_sign": {"agree": 3, "disagree": 0}, "on_each_pair's_order": {"agree": 2, "disagree": 0, "too_close_to_tell": 1}, "mean_difference": -0.09, "mean_absolute_difference_as_percent_of_the_mean_size": 6.4, "mean_absolute_difference_in_changes_between_members_as_percent_of_their_mean_size": 11.4}}}, {"quantity": "the top's height over the separated reactants, with the site neutral, any molecule in the gas and any carrier at the band edge of Si, in eV", "methods_and_checks": ["Plane-wave PAW DFT, with waves that fade out about a cutoff of 510 eV and end at 561, the one k-point (¼, ¼, ¼) and 0.01 eV of Gaussian smearing. A learned potential proposed each route, and r²SCAN and HSE06 each relaxed its ends and its elastic band, unless a member's note says otherwise. The other hybrids are single points on HSE06's path, and the other functionals on r²SCAN's. Each member has its own lowest route, so the partner atoms can differ, as well as what the series changes. A route has a start and an end. Each is this route's own local minimum, with the reactants or the products side by side, and their lowest form can lie well under it. Against 10 measured activation energies of H₂'s reaction with dangling bonds and of the H's loss, with zero-point terms, HSE06 was 0.35 eV off on average (16% of their size). That missed our marks, but beat predicting no change between like cases. The others' mean misses were: HISS 0.36 eV (17%), r²SCAN 0.39 eV (18%). At the Si and Ge of a channel, its barriers counted from H₂ in the gas were on average 0.33 eV too low (21%), and its energies to free an H atom 0.48 eV too high (18%). Some of the measured barriers count from H₂ dissolved in the oxide, which could move that first error by 0.1 eV (6%) either way. Those are all in Si, SiGe, SiC or SiO₂, and no other material's, passivant's or step's energy was checked."], "members": [{"member": "a dangling bond on N, backed by two Si, at H174, 0.9 Å into the amorphous Si₂N₂O from interface 1, Si(001) under Si₂N₂O", "note": "In HSE06 N173 doesn't end bare, but bonded to Si116 too. In HSE06 and r²SCAN H245 ends on Si118 alone, and not midway in a bond.", "HSE06": 2.91, "HISS": 3.18, "r²SCAN": 2.72, "RPBE": 2.57}, {"member": "a dangling bond on Si, backed by three Si (a centre of the Pb family), at H119, 0.8 Å into the Si from interface 1, Si(001) under Si₂N₂O", "note": "In r²SCAN the path passes a well of at least 0.68 eV, so it is more than one step, and only one of its tops was climbed.", "HSE06": 2.7, "HISS": 2.95, "r²SCAN": 2.62, "RPBE": 2.44}, {"member": "a dangling bond on Si, backed by three Si, at H120, 1.0 Å into the Si from interface 2, Si(001) under Si₂N₂O", "HSE06": 2.43, "HISS": 2.7, "r²SCAN": 2.35, "RPBE": 2.18}], "agreement": {"margin": 0.05, "all methods": {"on_each_member's_sign": {"agree": 3, "disagree": 0}, "on_each_pair's_order": {"agree": 3, "disagree": 0}}, "HISS against HSE06": {"on_each_member's_sign": {"agree": 3, "disagree": 0}, "on_each_pair's_order": {"agree": 3, "disagree": 0}, "mean_difference": 0.263, "mean_absolute_difference_as_percent_of_the_mean_size": 9.8, "mean_absolute_difference_in_changes_between_members_as_percent_of_their_mean_size": 4.2}, "r²SCAN against HSE06": {"on_each_member's_sign": {"agree": 3, "disagree": 0}, "on_each_pair's_order": {"agree": 3, "disagree": 0}, "mean_difference": -0.117, "mean_absolute_difference_as_percent_of_the_mean_size": 4.4, "mean_absolute_difference_in_changes_between_members_as_percent_of_their_mean_size": 22.9}, "RPBE against HSE06": {"on_each_member's_sign": {"agree": 3, "disagree": 0}, "on_each_pair's_order": {"agree": 3, "disagree": 0}, "mean_difference": -0.283, "mean_absolute_difference_as_percent_of_the_mean_size": 10.6, "mean_absolute_difference_in_changes_between_members_as_percent_of_their_mean_size": 18.8}}}]}